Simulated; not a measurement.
{"formula": "Li4SBr2", "space_group": "P4_122", "property": "band gap", "method": {"name": "HSE06, without phonons or spin–orbit coupling, but for the values that name the coupling", "program": "dft", "known_error": "In our tests on crystals other than halides to which it gave 4 to 6 eV, HSE06 missed 14 measured band gaps by 0.4 eV on average, nearly always too narrow, and 28 edges of absorption by as much, either way."}, "values": {"band_gap_eV": 4.19, "gap_type": "direct", "valence_top_at": "Γ", "conduction_bottom_at": "Γ", "least_direct_gap_eV": 4.19, "band_gap_with_spin_orbit_eV": 4.18}, "structure": {"cell": {"a": 7.573, "c": 10.623}, "sites": [["Li", "8d", 0.0331, 0.2228, 0.2791], ["Li", "8d", 0.2246, 0.4617, 0.4961], ["S", "4a", 0, 0.7486, 0], ["Br", "4b", 0.5, 0.743, 0], ["Br", "4c", 0.7535, 0.7535, 0.375]], "relaxed_in": "r²SCAN", "starting_structure": "a calculated one from the Alexandria database"}, "ground_state": {"method": "r²SCAN", "program": "dft", "energy_above_hull_meV_per_atom": 57, "band_gap_eV": 3.67, "magnetic_order": "none"}, "notes_on_the_results": {"notes": ["The gap with spin–orbit coupling is HSE06's, less the 0.01 eV that the coupling takes from the gap in r²SCAN on this structure."]}, "run_times": {"this_property": ["HSE06 single point with band energies (28 atoms, 8 k-points, bands at 3 k-points): 28 s on 16 vCPUs (Intel Xeon).", "r²SCAN+SOC single point with band energies (28 atoms, 3×3×3 k-mesh, with a search for the band edges over many further k-points): 97 s on 16 vCPUs (Intel Xeon).", "Together these used 33 vCPU-minutes.", "Of these, the runs added for a study of the band edges with spin–orbit coupling (methods run: r²SCAN+SOC) used 26 vCPU-minutes.", "A calculation may also rest on runs that weren't added for it."]}}